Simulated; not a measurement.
{"formula": "NaYRuH6", "space_group": "F-43m", "property": "point defect", "of": {"defect": "Na vacancy"}, "method": {"name": "r²SCAN supercell at one k-point, searched from several starting structures in PBEsol, corrected for its size, and set against HSE06's band edges", "program": "VASP 6.6.1, with our DFT code for the band edges and the permittivity, and pydefect 0.10.1 for the correction"}, "notes": ["Charges from +1 to −1 were calculated, in a supercell of 72 atoms whose images lie 9.9 Å apart. There, at one mean-value k-point, away from Γ, VASP relaxed eight defect structures with PBEsol, and then, with r²SCAN, the best at each charge that the defect held. A relaxation stops, often at its first step in the second functional, once it is predicted to gain under 4 meV more in the first or 8 meV in the second, and that gain is counted. One that runs out of steps may have up to 50 meV left. The size correction (after Kumagai and Oba) uses a static permittivity of 11.8.", "H₂ is taken as no richer than at 1000 K and 1 bar, and all else is at 0 K.", "Only the nearest neighbours are listed, so longer bonds may be left out. In such a compound of Ru, HSE06's gap may be too wide as well as too narrow, and the levels' depths err with it. The edges' error also passes into the formation energies of charged states, and of those with a shallow or localised carrier.", "The remaining notes are on the crystal's structure and ground state.", "The gap in r²SCAN is typically 20 to 30% too narrow, by our tests."], "caution": "Some of these results are doubtful; see the notes after them.", "values": {"host_band_gap_eV": 3.95, "stable_charges": [-1], "further_charges_may_be_stable": true, "transition_levels": [], "formation_energy_with_fermi_level_at_valence_band_top_eV": {"-1": 4.48}, "formation_energy_with_fermi_level_in_mid_gap_eV": 2.51, "growth_for_these_energies": {"favours_the_defect": "most", "chemical_potentials_from_elements_at_0_K_eV": {"Na": -0.12}, "in_equilibrium_with": ["H₂ gas at 1000 K and 1 bar", "elemental Ru", "solid YH₂ from the Materials Project"]}, "opposite_growth": {"chemical_potentials_from_elements_at_0_K_eV": {"Na": 0.0}, "in_equilibrium_with": ["elemental Na"], "adds_to_formation_energy_eV": 0.12}}, "structure": {"cell": {"a": 6.994}, "sites": [["Na", "4a", 0, 0, 0], ["Y", "4b", 0.5, 0.5, 0.5], ["Ru", "4c", 0.25, 0.25, 0.25], ["H", "24g", 0.0075, 0.25, 0.25]], "relaxed_in": "r²SCAN", "starting_structure": "a calculated one, made by putting other elements into a structure from the Materials Project or the Crystallography Open Database and relaxing it with the learned potential PET-OMat"}, "ground_state": {"method": "r²SCAN", "program": "our DFT code", "energy_above_hull_meV_per_atom": 0, "magnetic_order": "none"}, "notes_on_the_results": {"notes": ["Aligned by the mean electrostatic potential, HSE06's valence-band top lies 0.69 eV below r²SCAN's, and its conduction-band bottom 0.35 eV above r²SCAN's, whose gap is 2.90 eV with the supercell's settings. Unless it is said below, a deep level stays put while those edges move, so its depth changes by that edge's shift.", "At a charge of −1, its 12 nearest H (at first 2.47 Å away) move by under 0.05 Å on average. At a charge of +1, one H atom nearby moves 2.3 Å, and then has 1 H at 1.44 Å and 1 Ru at 1.61 Å.", "The following capture's numbers are only for information, and aren't settled, since the energy of one of its two charges isn't. At a charge of 0 the defect can capture an electron from the conduction-band bottom, which frees 2.85 eV. The atoms then move, by 2.7 amu^½ Å in mass-weighted distance, and give 0.98 eV to phonons, so the emission peaks at 1.87 eV. Of that relaxation, 0.28 eV is the correction for the cell's size, mostly for the ions' polarisation beyond it. The motion and its forces are only those within the cell. By the forces that set off that motion, the phonons' mean energy is 72 meV, and so the Huang–Rhys factor is 14. That makes the band 0.63 eV wide at half its height in the cold, and 0.67 eV at 300 K. The two states' parabolas cross 0.89 eV up, which is the classical barrier to capture without light. Any error in HSE06's gap passes into these energies. This capture is at the level (0/−1), 1.10 eV above the valence-band top and 2.85 eV below the conduction-band bottom. That isn't among the levels above, since the state at a charge of 0 misses being stable by 0.14 eV where it comes nearest. In that state, with one unpaired electron and 84% of the atoms' spin on one Ru, its 12 nearest H (at first 2.47 Å away) move by up to 0.2 Å outwards.", "At a charge of +1, but for the move of the valence-band top to HSE06's, holes are bound hardly more deeply than in the perfect crystal, if at all, and may lie on the host. So that charge isn't counted. With the Fermi level at the valence-band top, Y on Na's site and a distant vacancy of Y together cost 3.5 eV less, so there this vacancy may turn into such a pair. Whether a charge more positive than −1 is stable isn't known, since that turns on an energy that this method can't give.", "These numbers aren't settled, and are only for information. With the Fermi level at the valence-band top, the formation energy came out at 1.99 eV at a charge of +1 and 3.38 eV at 0. Counted from the valence-band top, the runs put the level (+1/−1) at 1.25 eV."], "on_the_method": {"known_error": "This sort of defect wasn't checked systematically, but donors' levels deeper than 0.1 eV were 0.4 eV from measured ones on average, and anion vacancies' 0.6 eV; formation energies were 0.5 eV off for Schottky and Frenkel pairs, nearly all in halides, and a like calculation of neutral oxygen vacancies was 0.8 eV off."}}, "run_times": {"this_property": ["Our DFT code, r²SCAN single point (9 atoms, 5×5×5 k-mesh): 5 s on 4 vCPUs (Intel Xeon).", "Our DFT code, HSE06 single point with band energies (9 atoms, 5×5×5 k-mesh, bands at 3 k-points): 11 s on 16 vCPUs (Intel Xeon).", "Our DFT code, r²SCAN single point with band energies (9 atoms, 6×6×6 k-mesh, bands at 4 k-points): 8 s on 4 vCPUs (Intel Xeon).", "Our DFT code, r²SCAN DFPT Γ-point phonons, permittivity and Born charges with their ground state (9 atoms, 6×6×6 k-mesh, further k-points of its own for the field's response): 20 s on 16 vCPUs (Intel Xeon).", "pydefect, finite-size charge corrections, 9 runs: 2 to 3 s each on 4 vCPUs, summing to 19 s.", "Its runs, timed or not, include those on the perfect crystal, and any on an element, but not those behind its hull of competing phases."]}}